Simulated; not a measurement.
{"formula": "Ba6SbB3S12", "space_group": "P2_1/c", "property": "relaxed structure and ground state", "method": {"name": "PBE0", "program": "dft", "in_general": "The crystal is relaxed with density functional theory in a plane-wave PAW code, using PBE0, a hybrid functional with a quarter of exact exchange, with spin. DFT starts from a learned potential's guess (PET-MAD or PET-OMat) where that lies near the starting structure, and from the starting structure too where the guess goes far. A few collinear magnetic orders are tried wherever a moment survives, and the relaxation keeps the starting symmetry unless such an order lowers it. All this is at 0 K, for perfectly ordered crystals, without zero-point energy, spin–orbit coupling, a Hubbard U or long-range dispersion forces. Here r²SCAN relaxes each crystal first and searches its magnetic orders. PBE0 then relaxes it again on a coarser k-mesh, and its energy is corrected to the usual mesh by the change that r²SCAN shows between the two. In HSE06, where we tested it, that leaves an error of about 2 meV per atom in an insulator, and up to 20 in a metal. Where both functionals give a crystal no moments and a gap of over 0.15 eV, and r²SCAN shows that the coarser mesh displaces its structure, that is corrected in the same way.", "caveats": ["Here k is in the reciprocal axes of the conventional cell. PBE0 is meant for wide gaps. In our tests, those that it put under 5 eV were 0.5 eV too wide on average, though ZnO's and AgCl's were a little too narrow."]}, "structure": {"cell": {"a": 12.996, "b": 21.172, "c": 8.515, "beta": 102.11}, "sites": [["Ba", "4e", 0.0126, 0.1563, 0.3644], ["Ba", "4e", 0.109, 0.6322, 0.6631], ["Ba", "4e", 0.2627, 0.0824, 0.057], ["Ba", "4e", 0.2675, 0.0111, 0.5534], ["Ba", "4e", 0.3667, 0.6384, 0.4065], ["Ba", "4e", 0.4905, 0.6657, 0.9689], ["Sb", "4e", 0.2572, 0.2453, 0.2341], ["B", "4e", 0.0559, 0.0067, 0.7677], ["B", "4e", 0.2415, 0.7214, 0.0273], ["B", "4e", 0.4723, 0.5302, 0.7341], ["S", "4e", 0.0792, 0.0168, 0.2428], ["S", "4e", 0.0923, 0.0851, 0.7093], ["S", "4e", 0.1061, 0.2049, 0.0385], ["S", "4e", 0.1473, 0.7319, 0.3914], ["S", "4e", 0.162, 0.5477, 0.3471], ["S", "4e", 0.2243, 0.6365, 0.0319], ["S", "4e", 0.2615, 0.1514, 0.409], ["S", "4e", 0.3385, 0.5553, 0.7326], ["S", "4e", 0.3563, 0.7438, 0.6569], ["S", "4e", 0.402, 0.2065, 0.1206], ["S", "4e", 0.4345, 0.4127, 0.3133], ["S", "4e", 0.4908, 0.5503, 0.2081]], "relaxed_in": "PBE0", "starting_structure": "a measured one from the Crystallography Open Database", "before_relaxation": {"space_group": "P2_1/c", "cell": {"a": 12.925, "b": 21.139, "c": 8.419, "beta": 101.74}, "sites": [["Ba", "4e", 0.0126, 0.159, 0.3737], ["Ba", "4e", 0.1091, 0.6313, 0.6559], ["Ba", "4e", 0.2638, 0.0829, 0.0563], ["Ba", "4e", 0.2687, 0.0124, 0.5466], ["Ba", "4e", 0.3694, 0.6373, 0.403], ["Ba", "4e", 0.4865, 0.667, 0.9672], ["Sb", "4e", 0.2602, 0.2471, 0.2368], ["B", "4e", 0.0562, 0.0051, 0.7679], ["B", "4e", 0.2359, 0.7206, 0.0245], ["B", "4e", 0.4715, 0.5309, 0.734], ["S", "4e", 0.0785, 0.0196, 0.2357], ["S", "4e", 0.0914, 0.0843, 0.7092], ["S", "4e", 0.1116, 0.2049, 0.0375], ["S", "4e", 0.1332, 0.7378, 0.3924], ["S", "4e", 0.1647, 0.5492, 0.3426], ["S", "4e", 0.2311, 0.6351, 0.0287], ["S", "4e", 0.2633, 0.1532, 0.4149], ["S", "4e", 0.3364, 0.5559, 0.7263], ["S", "4e", 0.3461, 0.7396, 0.6566], ["S", "4e", 0.4083, 0.2063, 0.1268], ["S", "4e", 0.4335, 0.4127, 0.3144], ["S", "4e", 0.4939, 0.5497, 0.2012]]}}, "values": {"volume_Å3_per_atom": 26.03, "density_g_per_cm3": 3.95, "formation_energy_eV_per_atom": -1.573, "band_gap_eV": 4.11, "least_direct_gap_eV": 4.12, "magnetic_order": "none"}, "measured": ["The calculation began from the structure of COD 4342932 (Li et al., Inorganic Chemistry, 2015, doi:10.1021/acs.inorgchem.5b00189)."], "notes_on_the_results": {"notes": ["Relaxed Ba₆SbB₃S₁₂: space group P2_1/c, 88 atoms in the primitive cell, 26.03 Å³ per atom, 3.95 g/cm³", "Neighbours: Ba1 has 8 S at 3.12 to 3.46 Å [1 more S at 4.01 Å]. Ba2 has 9 S (8 at 3.18 to 3.45 and 1 at 4.00 Å) [1 more S at 4.51 Å]. Ba3 and Ba6 have 9 S at 3.17 to 3.66 Å. Ba4 has 8 S at 3.17 to 3.37 Å. Ba5 has 9 S at 3.11 to 3.45 Å. Sb has 3 S (1 at 2.43, 1 at 2.45 and 1 at 2.48 Å) [SbS₃ trigonal pyramid]. B1, B2 and B3 have 3 S at 1.80 to 1.82 Å. S1, S2, S4, S11 and S12 have 1 B at 1.80 to 1.82 Å and 4 Ba at 3.12 to 3.47 Å. S3, S7 and S10 have 1 Sb at 2.43 to 2.48 Å and 4 Ba at 3.17 to 3.59 Å. S5, S6 and S8 have 1 B at 1.81 to 1.82 Å and 5 Ba at 3.17 to 3.66 Å. S9 has 1 B at 1.82 Å and 5 Ba (4 at 3.11 to 3.30 and 1 at 4.00 Å). The shortest Ba–B distance is 3.48 Å and Ba–Sb 3.77 Å.", "Formation energy: −1.573 eV per atom, from bcc Ba (space group Im-3m), rhombohedral Sb (space group R-3m), α-rhombohedral B (space group R-3m) and orthorhombic S₈ (space group Fddd).", "Magnetism: no moments.", "r²SCAN had relaxed the crystal to 26.06 Å³ per atom.", "Band gap (PBE0): 4.11 eV, indirect, from a point near k = (0.22, 0, −0.25) to a point near k = (0.13, 0, −0.15). At their nearest, the two edges' k-points lie 0.08 Å⁻¹ apart. The least direct gap is 4.12 eV, at a point near k = (0.13, 0, −0.15). On this structure r²SCAN's gap is 2.87 eV, and direct. Here k is in the reciprocal axes of the conventional cell. PBE0 is meant for wide gaps. In our tests, those that it put under 5 eV were 0.5 eV too wide on average, though ZnO's and AgCl's were a little too narrow."]}, "run_times": {"this_calculation": ["The learned potential PET-MAD, first guess at the structure, which DFT may not use (88 atoms): 20 s on 4 vCPUs (AMD EPYC).", "r²SCAN single point, 4 runs (88 atoms): from 12 s (4 k-points) to 58 s (24 k-points) on 16 vCPUs (AMD EPYC), summing to 2.8 min.", "r²SCAN relaxation (88 atoms, 6 k-points, 5 steps): 31 s on 16 vCPUs (AMD EPYC).", "PBE0 relaxation (88 atoms, 4 k-points, 7 steps): 6.3 min on 32 vCPUs (AMD EPYC).", "r²SCAN single point with band energies, 3 runs (88 atoms, 6 k-points): from 36 s (bands at 11 k-points) to 2.5 min (bands at 33 k-points) on 16 vCPUs, summing to 4.9 min.", "PBE0 single point with band energies (88 atoms, 3 k-points, bands at 2 k-points): 2.0 min on 32 vCPUs (AMD EPYC).", "Together these used 6.7 vCPU-hours."]}}